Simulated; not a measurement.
{"formula": "Ba3(AsO4)2", "space_group": "R-3m", "property": "point defect", "of": {"defect": "Si on As's site"}, "method": {"name": "r²SCAN supercell at one k-point, searched from several starting structures in PBEsol, corrected for its size, and set against HSE06's band edges", "program": "VASP 6.6.1, with our DFT code for the band edges and the permittivity, and pydefect 0.10.1 for the correction", "known_error": "Twenty-four acceptors' levels were 0.26 eV from measured ones on average, and mostly too deep; formation energies were 0.5 eV off for Schottky and Frenkel pairs, nearly all in halides, and a like calculation of neutral oxygen vacancies was 0.8 eV off."}, "notes": ["Charges from +1 to −1 were calculated, in a supercell of 52 atoms whose images lie 9.7 Å apart. There, at one mean-value k-point, away from Γ, VASP relaxed ten defect structures with PBEsol, and then, with r²SCAN, the best at each charge that the defect held. A relaxation stops, often at its first step in the second functional, once it is predicted to gain under 4 meV more in the first or 8 meV in the second, and that gain is counted. One that runs out of steps may have up to 50 meV left. The size correction (after Kumagai and Oba) uses a static permittivity of 10 to 23 by axis.", "Each charge's spin was chosen at a k-point that splits degenerate levels, and in PBEsol unless another came close there, so a higher one may be the true one. Only the nearest neighbours are listed, so longer bonds may be left out. HSE06 often makes so wide a gap too narrow, by a few tenths of an eV or, in the widest, by over 2 eV, so levels may lie further from one edge or both than is given, and one just inside the true gap may be missed. The edges' error also passes into the formation energies of charged states, and of those with a shallow or localised carrier.", "The remaining notes are on the crystal's structure and ground state.", "The gap in r²SCAN is typically 20 to 30% too narrow, by our tests."], "caution": "Some of these results are doubtful; see the notes after them.", "structure": {"cell": {"a": 5.783, "c": 21.291}, "sites": [["Ba", "3a", 0, 0, 0], ["Ba", "6c", 0, 0, 0.2061], ["As", "6c", 0, 0, 0.4071], ["O", "6c", 0, 0, 0.3279], ["O", "18h", 0.1595, 0.8405, 0.5659]], "relaxed_in": "r²SCAN", "starting_structure": "a measured one from the Crystallography Open Database"}, "values": {"host_band_gap_eV": 6.28, "stable_charges": [0, -1], "further_charges_may_be_stable": true, "transition_levels": [{"charges": "0/-1", "above_valence_band_eV": 1.57, "below_conduction_band_eV": 4.71}], "formation_energy_with_fermi_level_at_valence_band_top_eV": {"0": 1.46, "-1": 3.03}, "formation_energy_with_fermi_level_in_mid_gap_eV": -0.11, "growth_for_these_energies": {"favours_the_defect": "most", "chemical_potentials_from_elements_at_0_K_eV": {"Si": -7.38, "As": -3.71}, "in_equilibrium_with": ["O₂ gas at 1000 K and 1 bar", "solid Ba₂SiO₄ from the Materials Project", "solid BaSiO₃ from the Materials Project"]}, "unpaired_electrons": {"0": 1, "-1": 0}, "capture_of_a_carrier": {"charge_before": 0, "captures": "electron", "zero_phonon_line_eV": 4.71, "relaxation_energy_eV": 1.11, "mean_phonon_energy_meV": 53, "huang_rhys_factor": 21.1, "classical_barrier_to_nonradiative_capture_eV": 2.92, "emission_peak_if_radiative_eV": 3.6, "emission_width_at_300_K_eV": 0.65}}, "ground_state": {"method": "r²SCAN", "program": "our DFT code", "energy_above_hull_meV_per_atom": 0, "magnetic_order": "none"}, "notes_on_the_results": {"notes": ["Aligned by the mean electrostatic potential, HSE06's valence-band top lies 0.82 eV below r²SCAN's, and its conduction-band bottom 0.34 eV above r²SCAN's, whose gap is 5.12 eV with the supercell's settings. Unless it is said below, a deep level stays put while those edges move, so its depth changes by that edge's shift.", "At a charge of −1, it has 4 O at 1.64 Å, where As had 4 O at 1.69 Å. At a charge of 0, with one unpaired electron and 77% of the atoms' spin on two O, it has 4 O at 1.62 to 1.65 Å, where As had 4 O at 1.69 Å. At a charge of +1, with two unpaired electrons and 77% of the atoms' spin on four O, it has 4 O at 1.62 Å, where As had 4 O at 1.69 Å.", "At a charge of 0 the defect can capture an electron from the conduction-band bottom, which frees 4.71 eV. The atoms then move, by 4.1 amu^½ Å in mass-weighted distance, and give 1.11 eV to phonons, so the emission peaks at 3.60 eV. Of that relaxation, 0.53 eV is the correction for the cell's size, mostly for the ions' polarisation beyond it. The motion and its forces are only those within the cell. By the forces that set off that motion, the phonons' mean energy is 53 meV, and so the Huang–Rhys factor is 21. That makes the band 0.57 eV wide at half its height in the cold, and 0.65 eV at 300 K. The two states' parabolas cross 2.9 eV up, which is the classical barrier to capture without light. Any error in HSE06's gap passes into these energies. Stiff modes rule the phonons' mean energy, so the Huang–Rhys factor is a lower bound. The electron is taken from its band's edge, though by this method it first traps itself in this crystal, by 0.97 eV, which would lower the zero-phonon line by as much. In our tests in GaN, this method's emission peaks were 0.15 to 0.9 eV too low.", "At a charge of +1, but for the move of the valence-band top to HSE06's, holes are bound hardly more deeply than in the perfect crystal, if at all, and may lie on the host. So that charge isn't counted. Whether a charge more positive than 0 is stable isn't known, since that turns on an energy that this method can't give.", "These numbers aren't settled, and are only for information. With the Fermi level at the valence-band top, the formation energy came out at 0.66 eV at a charge of +1. Counted from the valence-band top, the runs put the level (+1/0) at 0.80 eV.", "O₂ is taken as no richer than at 1000 K and 1 bar, and all else is at 0 K. With the Fermi level less than 3.25 eV below the conduction-band bottom its energy is below zero, so it would form until it had pushed the Fermi level back."]}, "run_times": {"this_property": ["Our DFT code, r²SCAN single point (13 atoms, 4×4×4 k-mesh): 7 s on 4 vCPUs (AMD EPYC).", "Our DFT code, HSE06 single point with band energies (13 atoms, 25 k-points, bands at 1 k-point): 20 s on 16 vCPUs (AMD EPYC).", "Our DFT code, r²SCAN single point with band energies (13 atoms, 108 k-points, bands at 4 k-points): 11 s on 4 vCPUs (AMD EPYC).", "Our DFT code, r²SCAN DFPT Γ-point phonons, permittivity and Born charges with their ground state (13 atoms, 4×4×4 k-mesh, further k-points of its own for the field's response): 24 s on 16 vCPUs (AMD EPYC).", "pydefect, finite-size charge corrections, 12 runs: 1 to 4 s each on 4 vCPUs, summing to 29 s.", "Its runs, timed or not, include those on the perfect crystal, and any on an element, but not those behind its hull of competing phases."]}}